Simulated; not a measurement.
{"formula": "FeRh2S4", "space_group": "Fd-3m", "property": "altermagnetism and spin splitting", "method": {"name": "r²SCAN", "program": "dft", "known_error": "Its classing of a given order agreed with a second analysis for all 137 antiferromagnets in our tests, so it is as sure as the calculated order and structure."}, "notes": ["These values belong to the calculated collinear order, which may well not be the real one, and another order would have others.", "The remaining notes are on the crystal's structure and ground state.", "r²SCAN's large moments can open a gap in a chalcogenide or pnictide of Fe, Co or Ni that is really a metal, as FeSe is, though a real gap may also be over twice as wide.", "r²SCAN can choose the wrong magnetic order, or give one to a crystal that really has none."], "caution": "The crystal's structure or ground state is in some doubt; see the notes after the results.", "values": {"is_altermagnet": false, "largest_spin_moment_within_a_sphere_μB": 3.11}, "structure": {"origin_choice": 2, "cell": {"a": 9.891}, "sites": [["Fe", "8a", 0.125, 0.125, 0.125], ["Rh", "16d", 0.5, 0.5, 0.5], ["S", "32e", 0.2602, 0.2602, 0.2602]], "relaxed_in": "r²SCAN", "starting_structure": "a calculated one from the Materials Project"}, "ground_state": {"method": "r²SCAN", "program": "dft", "energy_above_hull_meV_per_atom": 0, "magnetic_order": "antiferromagnetic", "kind_of_order_is_decided_in_this_method": false}, "notes_on_the_results": {"notes": ["In the calculated order, spins are opposed in all of the Fe–Fe pairs at 4.28 Å. The real crystal's pattern can be another.", "It isn't an altermagnet, since an inversion takes one spin's atoms to the other's, which makes the two spins' bands the same at every k-point. None of the orders that were searched is one.", "The remaining notes are on the crystal's structure and ground state.", "Learned potentials relaxed some other structures of this formula and put them higher, and DFT didn't calculate them, so one may still be lower.", "The magnetic order is undecided, since the states that were compared may fill their orbitals differently.", "A distortion to a lower symmetry strains the crystal by up to 0.4% and shifts atoms by up to 0.01 Å, which is averaged out in the structure that is given."]}}